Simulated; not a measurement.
{"formula": "MgHgCd2S4", "space_group": "I-42m", "property": "Pockels effect", "method": {"name": "r²SCAN perturbation theory for χ⁽²⁾, the Raman tensors and the Born charges, and r²SCAN+rVV10 finite displacements for the vibrations at Γ, in a clamped cell at 0 K and at low optical frequency", "program": "The DFT code, with our own scripts for combining those by Veithen, Gonze and Ghosez's formula", "known_error": "In our tests on ten bulk crystals with gaps over 1.5 eV in r²SCAN, a main entry was typically 16% from the measured one and 0.6 to 1.3 times it, but three or four times off against films of AlN and GaN, and other entries were rougher."}, "notes": ["r is in Voigt's notation, with x, y and z along a, b and c. Symmetry gives the entries that aren't listed, and all change sign in the inverted crystal.", "Each largest value is over all polarisations of the light and directions of the field. The field's sense, which isn't given, is the one that makes r positive, and its parts' signs follow that.", "A field E changes the refractive index n by −n³rE/2.", "The tests that give the known error had no compound of Hg.", "The values leave out spin–orbit coupling.", "The remaining notes are on the crystal's structure and ground state.", "The gap in r²SCAN+rVV10 is typically 20 to 30% too narrow, by our tests."], "values": {"largest_r_pm_per_V": 5.53, "largest_n3r_pm_per_V": 70.9, "largest_n3r_over_the_permittivity_along_the_field_pm_per_V": 6.88, "of_the_largest_r": {"light_polarised": "at θ = 70° from z and φ = 45° from x", "field": "at θ = 29° from z and φ = 45° from x", "electrons_part_pm_per_V": 2.51, "ions_part_pm_per_V": 3.02, "clamped_permittivity_along_the_field": 10.5, "vibrations_that_give_most": [{"frequency_cm-1": 53, "part_pm_per_V": 1.97, "kinetic_energy": "58% on Hg, 16% on S, 14% on Cd and 11% on Mg"}, {"frequency_cm-1": 189, "part_pm_per_V": 0.58, "kinetic_energy": "45% on Cd, 31% on S and 21% on Mg"}]}, "of_the_largest_n3r_over_the_permittivity": {"light_polarised": "at θ = 61° from z and φ = 45° from x", "field": "at θ = 45° from z and φ = 45° from x", "refractive_index": 2.341, "r_pm_per_V": 5.46, "electrons_part_pm_per_V": 2.64, "ions_part_pm_per_V": 2.83, "clamped_permittivity_along_the_field": 10.2, "vibrations_that_give_most": [{"frequency_cm-1": 53, "part_pm_per_V": 1.38, "kinetic_energy": "58% on Hg, 16% on S, 14% on Cd and 11% on Mg"}, {"frequency_cm-1": 162, "part_pm_per_V": 0.42, "kinetic_energy": "39% on S, 26% on Cd, 22% on Mg and 13% on Hg"}]}, "r_pm_per_V": {"r63": -5.49, "r41": -4.16}, "electrons_parts_pm_per_V": {"r63": -2.32, "r41": -2.31}, "ions_parts_pm_per_V": {"r63": -3.16, "r41": -1.85}, "refractive_indices_for_light_polarised": {"across c": 2.339, "along c": 2.348}}, "structure": {"cell": {"a": 5.8, "c": 11.644}, "sites": [["Mg", "2a", 0, 0, 0], ["Hg", "2b", 0, 0, 0.5], ["Cd", "4d", 0, 0.5, 0.25], ["S", "8i", 0.2409, 0.2409, 0.1227]], "relaxed_in": "r²SCAN+rVV10", "starting_structure": "a calculated one from the Alexandria database"}, "ground_state": {"method": "r²SCAN+rVV10", "program": "dft", "energy_above_hull_meV_per_atom": 29, "magnetic_order": "none"}, "notes_on_the_results": {"notes": ["The electrons' response keeps r²SCAN's own gap, which is about 1.6 eV on its k-mesh, though a mesh can miss the band edges. The cell is clamped, as above its acoustic resonances, so the part that a piezoelectric strain adds is left out.", "The product n³r is largest for about the same light and field as r."]}, "run_times": {"this_property": ["r²SCAN DFPT Raman tensors and χ⁽²⁾ with their ground state (8 atoms, 4×4×4 k-mesh, 7×7×7 k-mesh for the density and further k-points of its own for the field's response): 8.2 min on 16 vCPUs (Intel Xeon).", "r²SCAN+rVV10 finite-difference Γ-point phonons with their ground state (8 atoms, 75 k-points): 1.9 min on 4 vCPUs (Intel Xeon Platinum 8259CL).", "r²SCAN DFPT permittivity and Born charges with their ground state (8 atoms, 75 k-points, 75-point k-mesh for the density and further k-points of its own for the field's response): 18 s on 16 vCPUs (Intel Xeon).", "Together these used 2.4 vCPU-hours."]}}